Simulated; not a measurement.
{"formula": "ScNiRhAu", "space_group": "Pmmm", "property": "optical response and colour of a metal", "method": {"name": "r²SCAN", "program": "our DFT code", "known_error": "In our tests on 21 metals, its reflectance near 633 nm missed the measured one by 4 percentage points in the median, but by 19 to 28 in copper, TiN and AuAl₂, and in an earlier test by 38 in VN."}, "notes": ["The spectrum is that of independent particles, without local fields or spin–orbit coupling. The free electrons' damping isn't calculated, but taken as 0.1 eV. The transitions between bands are smeared by 0.1 eV, and their lifetimes, which would smooth peaks and dips, are left out.", "A reflectance is a flat surface's at normal incidence, and the colour is that of its mirror reflection in daylight. They and ε are means over polarisations. The film is free-standing and has that mean ε, and the sunlight is AM1.5G. The sphere is far smaller than the wavelength, and a value for a range is a mean over photon energy.", "r²SCAN puts the filled d bands of Au too high, so any transitions from them begin too low, in a true metal by some tenths of an eV. These are the figures of the magnetic order that is given, and can change much with that order. The plasma energy and colour can be far off if the moments are false.", "The lowest plasmon is taken as the first energy at which ε₁ rises through zero with an ε₂ under 2, or under 5 if that zero is sharp. The strongest peak of energy loss can lie far higher. Over 8 eV ε₁ often grazes zero, so the plasmon can be many eV wide, and another zero could have counted. Its energy hasn't been tested against measurement.", "The remaining notes are on the crystal's structure and ground state.", "r²SCAN can give a metal moments that are too large, or that the real one lacks, and can choose the wrong order."], "structure": {"cell": {"a": 3.779, "b": 3.829, "c": 4.12}, "sites": [["Sc", "1a", 0, 0, 0], ["Ni", "1d", 0.5, 0, 0.5], ["Rh", "1f", 0.5, 0.5, 0], ["Au", "1g", 0, 0.5, 0.5]], "relaxed_in": "r²SCAN", "starting_structure": "a calculated one from the Alexandria database"}, "values": {"unscreened_plasma_energy_of_free_electrons_eV": 4.01, "least_unscreened_plasma_energy_over_polarisations_eV": 3.79, "polarisation_of_plasmon_and_onset": "none, as they are those of the mean ε", "lowest_plasmon_eV": 11.83, "interband_onset_eV": null, "reflectance_percent": {"450 nm": 62, "550 nm": 61, "633 nm": 60, "650 nm": 59}, "permittivity_at_633_nm": {"ε1": 12, "ε2": 38}, "interband_ε2": {"0.5 eV": 25, "0.75 eV": 25, "1 eV": 21, "1.25 eV": 19, "1.5 eV": 25, "2 eV": 38, "3 eV": 21, "5 eV": 6.6}, "colour_CIELAB": {"L*": 82, "a*": 0, "b*": -1, "C*": 1}, "sunlight_absorbed_by_an_opaque_piece_percent": 43, "daylight_through_a_10_nm_film_percent": 12, "width_of_hyperbolic_range_eV": 0.0, "absorption_of_a_small_sphere_in_water_um2_per_um3": {"400 to 700 nm": 9.1, "700 to 1350 nm": 3.4}, "mean_interband_ε2_from_800_to_2500_nm": 23}, "ground_state": {"method": "r²SCAN", "program": "our DFT code", "energy_above_hull_meV_per_atom": 23, "magnetic_order": "ferromagnetic"}, "repeats": [{"of": "a metal's optical spectrum", "report": ["Where the record gives no value, any figure that this repeat has for it isn't a value either.", "Optical spectrum by independent particles, in VASP with r²SCAN, on the structure that r²SCAN relaxed in our DFT code, without local fields or spin–orbit coupling. It takes from our DFT code what the highest bands add to ε₁. The free electrons' damping isn't calculated, but taken as 0.1 eV. VASP smears the transitions by 0.25 eV, against 0.1 in our DFT code, so more of the lowest ones' absorption can show at 0.5 eV.", "The free electrons' plasma energy is 3.99 eV (3.9 along a, 3.8 along b and 4.2 along c). The mean ε₁ first rises through zero at 0.72 eV, but with an ε₂ of 30 that is too damped to count as a plasmon. The lowest zero that is sharp, or has little loss, is the plasmon at 11.83 eV.", "The transitions between bands give a mean ε₂ of 28 at 0.5 eV, 22 at 1 eV, 35 at 2 eV, 21 at 3 eV and 6.8 at 5 eV. Up to 8 eV, it has a peak of 35 at 2.0 eV. It is already over 1 at 0.3 eV, the lowest energy that is looked at, so no onset is given. A clear window, in which it stays under 1 just above the plasmon, is looked for only where the plasmon lies under 5 eV.", "At 633 nm (1.96 eV) the mean ε is 11 + 36i, which carries no surface plasmon at this wavelength, so that the quality −ε₁/ε₂ counts as 0, and a flat surface reflects 59%, as a mean over polarisations. By axis it reflects 58% along a, 58% along b and 61% along c, a contrast of 2 points by the unrounded values.", "It reflects 61% at 450 nm, 61% at 550 nm and 59% at 650 nm. In daylight that is a lightness L* of 82, with a* = −1 (red is positive and green negative) and b* = −1 (yellow is positive and blue negative), for a chroma of 1.", "An opaque piece absorbs 43% of sunlight (AM1.5G), and a free film 10 nm thick, with its ε averaged over directions, would pass 12% of daylight.", "A sphere of it in water, far smaller than the wavelength, has a cross-section for absorption, in μm² for each μm³, of 9.3 from 400 to 700 nm and 3.4 from 700 to 1350 nm, as means over photon energy. It has no strong, clear peak between 0.5 and 5 eV, but rises to 74 by 5 eV. The sphere's plasmon needs ε₁ near −3.5 and a small ε₂.", "From 800 to 2500 nm the transitions between bands give a mean ε₂ of 24. Within that range their ε₂ is 28 at 0.5 eV, 25 at 0.75 eV, 22 at 1 eV, 21 at 1.25 eV and 27 at 1.5 eV.", "From 6.69 eV to 7.51 eV, ε₁ is negative for one polarisation and positive for another, and that is the widest of several such stretches. But to count as hyperbolic it has to be larger in size than ε₂ in both, and no such range is 0.05 eV wide. Within that stretch it comes nearest at 7.08 eV, where ε is −0.88 + 3.2i along a, −0.21 + 3.7i along b and 0.62 + 3.9i along c.", "These values are from the mean of the spectra on several k-meshes, whose plasma energies are 3.9, 4.0 and 4.0 eV."]}], "notes_on_the_results": {"notes": ["The free electrons' plasma energy is 4.01 eV (4.0 along a, 3.8 along b and 4.2 along c). The mean ε₁ first rises through zero at 0.73 eV, but with an ε₂ of 30 that is too damped to count as a plasmon. The lowest zero that is sharp, or has little loss, is the plasmon at 11.83 eV.", "Up to 8 eV, the mean ε₂ of the transitions between bands has local peaks of 38 at 2.0 eV and 4.8 at 7.6 eV. It is already over 1 at 0.3 eV, the lowest energy that is looked at, so no onset is given. A clear window, in which it stays under 1 just above the plasmon, is looked for only where the plasmon lies under 5 eV.", "At 633 nm, depending on the polarisation, it reflects 60% along a, 59% along b and 62% along c, a contrast of 3 points.", "The absorption of a small sphere of it in water has no strong, clear peak between 0.5 and 5 eV, but rises to 75 μm² per μm³ by 5 eV. The sphere's plasmon needs ε₁ near −3.5 and a small ε₂.", "From 6.67 eV to 7.53 eV, ε₁ is negative for one polarisation and positive for another, and that is the widest of several such stretches. But to count as hyperbolic it has to be larger in size than ε₂ in both, and no such range is 0.05 eV wide. Within that stretch it comes nearest at 7.18 eV, where ε is −0.63 + 3.2i along a, 0.01 + 3.9i along b and 0.81 + 4.1i along c."]}, "run_times": {"this_property": ["Our DFT code, r²SCAN single point with independent-particle optics (4 atoms, 4,050 k-points, 2,025-point k-mesh for the optics, 67 bands, k·p interpolation between the k-points, spin-polarised): 71 s on 16 vCPUs (AMD EPYC)."]}}